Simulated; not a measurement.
{"formula": "ZnWO4", "space_group": "P2/c", "property": "the electronic and static permittivities, Born charges and optical vibrations at Γ", "method": {"name": "the dielectric response, starting from the crystal as relaxed in r²SCAN0", "program": "our DFT code", "run_in": "r²SCAN0", "as_run": ["Our DFT code calculated the response to a field and the vibrations at Γ by perturbation theory in r²SCAN0, for the relaxed crystal. The force constants come from a coarser k-mesh than usual, and are corrected by the change that r²SCAN shows between the two."], "by_quantity": ["birefringence: r²SCAN0, of the electrons alone, at long wavelengths; in size", "refractive index: r²SCAN0, of the electrons alone, at long wavelengths"], "in_general": "Perturbation theory gives the electronic permittivity and, except in most magnets, the Born charges. Where it can't take the ground state's functional, another stands in. Harmonic vibrations give the ions' part. Against measurements, r²SCAN's electronic permittivity was typically 5% off (HSE06's 2%), at worst 31% high or 66% low, and the top frequency 3%. Across 120 crystals, r²SCAN's static permittivity was typically 4% off below 20, and 21% above. Our DFT code gives the electrons' response and force constants. A repeat uses VASP. Our own scripts take slopes where runs give only forces or Berry phases, impose symmetry and sum rules, find the modes, and apply Gonze and Lee's formulas."}, "notes": ["Our DFT code calculated the response to a field and the vibrations at Γ by perturbation theory in r²SCAN0, for the relaxed crystal. The force constants come from a coarser k-mesh than usual, and are corrected by the change that r²SCAN shows between the two."], "values": {"electronic_permittivity": 4.28, "static_permittivity": 16.6, "refractive_index": 2.069, "birefringence": 0.132, "lowest_optical_vibration_at_Γ_in_cm⁻¹": 91, "highest_vibration_at_Γ_without_the_longitudinal_shift_in_cm⁻¹": 951, "highest_vibration_at_Γ_with_the_longitudinal_shift_in_cm⁻¹": 951}, "structure": {"cell": {"a": 4.661, "b": 5.692, "c": 4.886, "beta": 90.59}, "sites": [["Zn", "2e", 0, 0.181, 0.25], ["W", "2f", 0.5, 0.6833, 0.25], ["O", "4g", 0.2451, 0.1248, 0.598], ["O", "4g", 0.2845, 0.3944, 0.0627]], "relaxed_in": "r²SCAN0", "starting_structure": "a measured one from the Crystallography Open Database"}, "notes_on_the_results": {"notes": ["Electronic permittivity ε∞, with the ions held: 4.07 along b, and from 4.14 to 4.62 in the plane of a and c, with a mean of 4.28. Well below the gap and above the vibrations, the mean gives a refractive index of 2.069, and the birefringence is 0.132.", "Born charges in e, as means over directions: Zn +2.85 (principal values +2.59, +2.62 and +3.33), W +6.25 (principal values +5.31, +5.91 and +7.54), O1 −2.20 (principal values −4.15, −1.41 and −1.03), O2 −2.35 (principal values −3.80, −2.22 and −1.04).", "Static permittivity, with the ions free and the cell held: 13.2 along b, and from 16.3 to 20.3 in the plane of a and c, with a mean of 16.6. Of the 12.3 that the ions add to the mean, 3.11 comes from the vibration at 250 cm⁻¹ (kinetic energy 83% O and 15% W), 1.95 from that at 146 cm⁻¹ (52% Zn, 37% O and 11% W) and 1.43 from that at 159 cm⁻¹ (79% Zn and 15% W). The polar vibrations' mean frequency, weighted by what each adds and taken over inverse squares, is 216 cm⁻¹.", "Optical vibrations at Γ, without the longitudinal shift, run from 91 to 951 cm⁻¹, and number 33. The lowest one's kinetic energy is 77% W and 17% Zn, and the highest one's 97% O. With the field that a long polar wave brings, the polar vibrations reach 949 cm⁻¹ at most, so the highest frequency is still the 951 of one that isn't polar."]}, "run_times": {"this_calculation": ["Our DFT code, r²SCAN0 DFPT Γ-point phonons with their ground state (12 atoms, 36 k-points): 18 min on 16 vCPUs (Intel Xeon).", "Our DFT code, r²SCAN DFPT Γ-point phonons with their ground state, 2 runs (12 atoms): 50 s (36 k-points) and 4.0 min (72 k-points) on 16 vCPUs (Intel Xeon).", "Our DFT code, r²SCAN0 single point (12 atoms, 24 k-points): 47 s on 16 vCPUs (Intel Xeon).", "Our DFT code, r²SCAN0 DFPT permittivity and Born charges with their ground state, 2 runs (12 atoms): 93 s (24 k-points) and 5.3 min (72 k-points) on 16 vCPUs.", "Together these used 8.2 vCPU-hours."]}}